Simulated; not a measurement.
{"formula": "NiCl2", "space_group": "R-3m", "property": "lattice thermal conductivity", "of": {"temperature_K": 600}, "method": {"name": "the phonons' Boltzmann equation with three-phonon, four-phonon and isotope scattering but none by spins, and wave-like tunnelling between branches, on forces from r²SCAN+U+rVV10", "program": "The DFT code, phono3py 4.13 and FourPhonon 1.3, with our own scripts for the force constants", "known_error": "In our test of r²SCAN+rVV10 near 300 K on 14 crystals of layers or chains, and none of molecules, it was typically a factor of 1.4 from the measured value, and mostly too high. None of those was a metal or a magnet, or held hydrogen."}, "notes": ["The conductivity is a mean over directions, for the perfect lattice as it is at 0 K, whether or not that survives to this temperature.", "The force constants were fitted to the forces in 92 randomly displaced supercells, with Born charges found by perturbation theory with PBEsol+U, on the crystal as relaxed in that, with a U of 6.2 eV on Ni.", "Across weak bonds the value is the least sure: in three layered crystals, other random supercells moved it by 11 to 24%, and the ratio of the best direction to the worst by up to 37%.", "The forces are those of the antiferromagnetic state that was calculated, at 0 K. Heat that the spins carry is left out, and so is their scattering of phonons. That scattering would lower the lattice's part, above all where the spins are disordered. In our test at 300 K, MnF₂, MnO and MnTe, and NiO and Fe₂O₃ with a U, came out at 0.7 to 1.4 times their measured conductivities, but Cr₂O₃ at 3.4 times.", "The strongest bonds set the cubic forces' share, which says little of a loosely held atom.", "The carriers' medians are weighted by the heat that each mode carries, and that of the free path needn't be the product of the other two. These medians follow whichever modes still carry the heat, so more scattering can raise them.", "The carriers' speed along a direction is only its part that way, and the figures that name no direction are of the mean.", "Branches are counted from the lowest at each wavevector.", "The phonons' mesh has 5,415 wavevectors, and a listed mode's share of the heat is that of all its equivalent wavevectors together. The modes nearest Γ also stand for the longer waves that the mesh misses, so their shares, and those of the lowest frequencies, depend on the mesh.", "Tunnelling between branches is in the conductivity, and is left out of the shares of the heat and of the medians.", "The heat capacity and the diffusivity too are the vibrations' alone.", "Wavevectors q are in the reciprocal axes of the conventional cell.", "The remaining notes are on the crystal's structure and ground state.", "In our tests on five chlorides and bromides, the gap in r²SCAN with a U was up to 1.5 eV too narrow.", "r²SCAN+U+rVV10 can choose the wrong magnetic order, or give one to a crystal that really has none."], "caution": "Some of these results are doubtful; see the notes after them.", "values": {"conductivity_W_per_m_K": 4.9, "conductivity_by_axis_W_per_m_K": {"a": 7.0, "b": 7.0, "c": 0.72}, "isotopically_pure_conductivity_W_per_m_K": 5.0, "conductivity_in_100_nm_grains_W_per_m_K": 4.2, "conductivity_by_axis_within_one_100_nm_grain_W_per_m_K": {"a": 6.0, "b": 6.0, "c": 0.53}, "frequency_below_which_heat_is_carried_in_100_nm_grains_cm-1": {"50%": 99, "90%": 170}, "percent_of_heat_by_the_lowest_three_branches_in_100_nm_grains": 91, "lattice_thermal_diffusivity_mm2_per_s": 2.4, "isochoric_heat_capacity_MJ_per_m3_K": 2.04, "heat_carriers": {"median_free_path_nm": 9.6, "median_speed_km_per_s": 2.9, "median_lifetime_ps": 2.8, "percent_of_heat_capacity_that_carries_half_the_heat": 5.3}, "heat_carriers_along_the_best_direction": {"median_speed_km_per_s": 2.5, "median_lifetime_ps": 2.8, "percent_of_heat_capacity_that_carries_half_the_heat": 3.6}, "heat_carriers_along_the_worst_direction": {"median_speed_km_per_s": 1.6, "median_lifetime_ps": 11, "percent_of_heat_capacity_that_carries_half_the_heat": 0.18}, "frequency_below_which_heat_is_carried_cm-1": {"50%": 89, "90%": 163}, "percent_of_heat_by_frequency_cm-1": {"0 to 25": 6, "25 to 50": 17, "50 to 75": 19, "75 to 100": 13, "100 to 125": 18, "125 to 150": 12, "150 to 175": 5, "175 to 200": 3, "200 to 225": 2, "over 225": 3}, "percent_of_heat_by_branch": {"1": 22, "2": 34, "3": 36, "4": 2, "5": 3, "6": 1, "7 to 9": 3}, "modes_that_carry_the_most_heat": [{"branch": 3, "at": "q = (1/19, 0, 0)", "equivalent_wavevectors": 6, "frequency_cm-1": 32, "speed_km_per_s": 5.3, "lifetime_ps": 17, "percent_of_heat": 1.7}, {"branch": 3, "at": "q = (0, 1/19, 1/5)", "equivalent_wavevectors": 6, "frequency_cm-1": 32, "speed_km_per_s": 5.2, "lifetime_ps": 18, "percent_of_heat": 1.4}, {"branch": 3, "at": "q = (1/19, 0, 1/5)", "equivalent_wavevectors": 6, "frequency_cm-1": 32, "speed_km_per_s": 5.2, "lifetime_ps": 15, "percent_of_heat": 1.1}, {"branch": 2, "at": "q = (1/19, 0, 0)", "equivalent_wavevectors": 6, "frequency_cm-1": 19, "speed_km_per_s": 3.3, "lifetime_ps": 27, "percent_of_heat": 1.0}, {"branch": 3, "at": "q = (1/19, 1/19, 1/5)", "equivalent_wavevectors": 12, "frequency_cm-1": 54, "speed_km_per_s": 5.1, "lifetime_ps": 7.7, "percent_of_heat": 0.9}, {"branch": 3, "at": "q = (0, 1/19, 2/5)", "equivalent_wavevectors": 6, "frequency_cm-1": 34, "speed_km_per_s": 4.9, "lifetime_ps": 16, "percent_of_heat": 0.8}, {"branch": 2, "at": "q = (1/19, 0, 1/5)", "equivalent_wavevectors": 6, "frequency_cm-1": 20, "speed_km_per_s": 3.2, "lifetime_ps": 27, "percent_of_heat": 0.8}, {"branch": 3, "at": "q = (1/19, 1/19, 2/5)", "equivalent_wavevectors": 12, "frequency_cm-1": 55, "speed_km_per_s": 5.0, "lifetime_ps": 7.4, "percent_of_heat": 0.7}], "heat_capacity_weighted_anharmonic_linewidth_percent_of_frequency": 3.1, "that_linewidth_without_four_phonon_scattering_percent": 2.0, "cubic_forces_at_classical_thermal_displacements_percent_of_harmonic": 26, "four_phonon_percent_of_heat_carrying_phonons_scattering": 13, "tunnelling_percent_of_conductivity": 3}, "structure": {"cell": {"a": 3.467, "c": 17.229}, "sites": [["Ni", "3a", 0, 0, 0], ["Cl", "6c", 0, 0, 0.2562]], "relaxed_in": "r²SCAN+U+rVV10 (U = 2.4 eV on Ni)", "starting_structure": "a measured one from the Crystallography Open Database"}, "ground_state": {"method": "r²SCAN+U+rVV10", "program": "dft", "energy_above_hull_meV_per_atom": 0, "magnetic_order": "antiferromagnetic"}, "notes_on_the_results": {"notes": ["The conductivity would be 20% higher without four-phonon scattering, and 6% lower in the relaxation-time approximation.", "Our own correction for the longest sound waves, which phono3py's mesh samples poorly, gives 4% of the conductivity.", "The grains' walls are taken to scatter every phonon. The conductivity in grains includes 0.15 W/(m K) of tunnelling, which was calculated again with the walls' scattering added to the modes' widths. The values by axis within one grain include tunnelling.", "Tunnelling isn't calculated again for the mean values without four-phonon scattering and with one isotope of each element, but is held at 0.15 W/(m K).", "By the fitted force constants, the lowest optical mode at Γ is 174 cm⁻¹, moving the atoms mostly perpendicular to c, with 100% of its kinetic energy on Cl; and the lowest mode of the waves that double the cell, at q = (0, 0, 3/2), is 26 cm⁻¹, moving the atoms mostly perpendicular to c, with 54% of its kinetic energy on Cl and 46% on Ni. Under 40 cm⁻¹ the fit can be off by tens of cm⁻¹, and can hide a weak instability. A mode can be low because its atoms are heavy, so these shares needn't show which atom is held most loosely.", "A separate calculation of its harmonic spectrum, by frozen waves, found no imaginary mode at its own wavevectors."]}, "run_times": {"this_property": ["Drawing of randomly displaced supercells: 2 s on 4 vCPUs (Intel Xeon).", "r²SCAN+U+rVV10 single point, 86 runs (spin-polarised): from 10 s (18 atoms, 4 k-points) to 24 s (30 atoms, 4 k-points) on 4 vCPUs (AMD EPYC), summing to 25 min.", "r²SCAN+U+rVV10 single point, 10 runs (spin-polarised): from 6 s (24 atoms, 8 k-points) to 16 s (30 atoms, 12 k-points) on 16 vCPUs (AMD EPYC), summing to 1.9 min.", "PBEsol+U single point (6 atoms, 100 k-points, spin-polarised): 5 s on 4 vCPUs (AMD EPYC).", "PBEsol+U relaxation, 3 runs (6 atoms, spin-polarised): from 7 s (100 k-points, 2 steps) to 13 s (100 k-points, 9 steps) on 4 vCPUs (AMD EPYC), summing to 29 s.", "PBEsol+U single point with band energies, 3 runs (6 atoms, 289 k-points, spin-polarised): from 9 s (bands at 11 k-points) to 13 s (bands at 60 k-points) on 4 vCPUs (AMD EPYC), summing to 33 s.", "PBEsol+U DFPT permittivity and Born charges with their ground state (6 atoms, 128 k-points, further k-points of its own for the field's response, spin-polarised): 26 s on 4 vCPUs (AMD EPYC).", "phono3py and FourPhonon, phonon Boltzmann transport with three-phonon scattering and randomly sampled four-phonon processes, after a fit of force constants to given forces (3 atoms, 5,415 three-phonon q-points): 4.2 min on 16 vCPUs (AMD EPYC).", "Together these used 3.4 vCPU-hours."]}}